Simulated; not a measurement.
{"title": "Diffusion of La through V₂AlC, by Al vacancies", "series": ["Guests in V₂AlC, on the Al site", "La in conducting carbides, on a metal's site"], "method": "Plane-wave PAW DFT in our DFT code, in a neutral periodic cell of the ideal crystal, of fixed size, at 0 K, with no zero-point energy or spin–orbit coupling. The learned potential PET-OMat-S 1.0 proposed starting structures, and gives none of the values. r²SCAN relaxed them with quicker settings: a 2×2×2 k-mesh, a smearing of 0.2 eV, coarser grids, larger cores for a host's late metals, and plane waves that fade out around 390 eV. r²SCAN's energies are single points at those structures, on a 6×6×5 mesh (interpolated from a coarser one) with that cutoff at 390 eV and a search for lower electronic and magnetic states, and are extrapolated from a smearing of 0.1 eV to none. PBEsol, RPBE and optB86b-vdW gave single points on the coarse mesh, with spin only where r²SCAN has moments and with those structures stretched to each one's own lattice, and take r²SCAN's correction for the mesh.", "search": "The potential found 7 forms and tried 33 paths between them. r²SCAN then made 5 relaxations, screened the saddles that could matter by single points, and made 3 climbing-image elastic bands, from bent starts. No saddle's vibrations were calculated. The search allows one vacancy, within 5.7 Å of the guest, and at most one host atom on a wrong site, so it leaves out clusters of vacancies. This is diffusion through the perfect lattice, while in a real film grain boundaries are often much faster.", "definitions": "The migration barrier is the highest saddle of the lowest path found on which the guest can travel without end, over the defect's lowest form. The pair has to travel as a whole, so the vacancy must also get round the guest, or leave it and come back. A binding energy is positive where the two attract. The activation energies are the highest saddle over the lone guest on its site, with and without the cost of making the vacancy, and hold at low temperature while few guests are paired. But where a vacancy costs less than the binding energy, most guests on these sites are paired in equilibrium, so the one with equilibrium vacancies counts from the pair, and equals the migration barrier. Clusters aren't allowed for. A guest that prefers another sort of site has to pay that difference too. A removed host atom joins its own pure element (body-centred cubic V; face-centred cubic Al; diamond), so energies for different sites aren't for one equilibrium. A relaxation volume is by how much the defect would swell the crystal at a fixed shape (which the bulk modulus also assumes), and directions are on the conventional cell's three axes.", "known_errors": "Against measurements, the main method's activation energies with equilibrium vacancies, taken at a pure element's chemical potential or midway between the two and not at these records' narrower limits, were 51% off on average (2.25 eV, and at worst 101% too high, for Mo in MoSi₂) for 10 cases in TiC, ZrC, NbC, NiAl, MoSi₂, TiSi₂, CoSi₂ and TiN, and 9 were too high. That misses our mark for the values. The other functionals erred alike. The cell's size and the search's limits explain a part. The rest, which wasn't tested, is probably that real samples are off stoichiometry, and diffuse by clusters of defects or along boundaries. So diffusion in a real film may be many decades faster. The barrier wasn't checked apart from the other terms. In tests, a final mesh 1.6 times as dense moved 9 barriers by 0.01 eV on average (0.4% of their size, and 0.03 eV at most), and 21 vacancies' formation energies by 0.03 eV on average (1.4% of their size, and 0.13 eV at most). Cells of twice the size moved 14 barriers by 0.09 eV on average (3.0% of their size, and 0.39 eV at most), and 12 vacancies' formation energies by 0.07 eV on average (2.3% of their size, and 0.29 eV at most). VASP in our DFT code's place moved 7 barriers by 0.01 eV on average (0.3% of their size, and 0.02 eV at most), and 4 vacancies' formation energies by 0.01 eV on average (0.3% of their size, and 0.02 eV at most). The search can miss a lower path or form. Of 53 routes that a test searched again, twice as hard and with other potentials, 4 ended with a saddle or a resting form over 0.1 eV lower, and 2 with one that much higher, by up to 23% of the barrier. Binding energies are less sure in proportion. The denser mesh moved 7 of them by 0.03 eV on average (9% of their size, and 0.06 eV at most), and the larger cells moved 10 by 0.04 eV (10%, and 0.14 eV at most).", "doubts": ["Some of these results are doubtful; see the notes after them."], "host": {"name": "V₂AlC", "structure": "layered MAX phase", "space_group": "P6_3/mmc (194)", "r²SCAN lattice constants, Å": [2.886, 2.886, 13.119], "r²SCAN bulk modulus, GPa": 185, "supercell": "128 sites, at least 11.54 Å from their images", "formation energy, eV per atom": {"r²SCAN": -0.62, "PBEsol": -0.58, "RPBE": -0.56, "optB86b-vdW": -0.57}}, "values": {"migration barrier, eV": {"r²SCAN": 1.54, "PBEsol": 1.34, "RPBE": 1.23, "optB86b-vdW": 1.28}, "vacancy's formation energy, eV": {"against pure Al": {"r²SCAN": 2.98, "PBEsol": 2.94, "RPBE": 2.66, "optB86b-vdW": 2.86}}, "activation energy with equilibrium vacancies, eV": {"against pure Al": {"r²SCAN": 2.95, "PBEsol": 2.93, "RPBE": 2.67, "optB86b-vdW": 2.85}}, "binding energy of the lowest pair, eV": {"r²SCAN": 1.57, "PBEsol": 1.36, "RPBE": 1.23, "optB86b-vdW": 1.29}, "activation energy at a fixed concentration of vacancies, eV": {"r²SCAN": -0.03, "PBEsol": -0.02, "RPBE": 0.01, "optB86b-vdW": -0.02}, "r²SCAN binding energy of a pair 5.0 Å apart, partly with the quicker settings, eV": 0.23, "the path's highest hop that moves the guest": {"in which": "an atom of Al moves 2.57 Å", "its top over the lowest pair, eV": {"r²SCAN": 1.54, "PBEsol": 1.34, "RPBE": 1.23, "optB86b-vdW": 1.28}}, "directions": "That barrier is for travel within the (0 0 1) plane or any equivalent. No way in all three dimensions was established. A vacancy that goes further than 5.7 Å from the guest wasn't tried, and might open more directions at that barrier.", "agreement": "r²SCAN, PBEsol, RPBE and optB86b-vdW put the migration barrier from 1.23 to 1.54 eV, a spread of 20% of r²SCAN's value."}, "rates": {"about": "Each is log₁₀ of a rate in s⁻¹, as ν exp(−E/kT) with that functional's energy. ν is 6.4 THz, the frequency in a sine-shaped well of the limiting hop's r²SCAN height, length and mass. That leaves out the entropy and the number of equivalent hops, which can add two or more decades, and an error of 0.1 eV is 0.75 decades at 400 °C.", "one pair's passages over the highest saddle": {"100 °C": {"r²SCAN": -8.0, "PBEsol": -5.3, "RPBE": -3.8, "optB86b-vdW": -4.4}, "400 °C": {"r²SCAN": 1.3, "PBEsol": 2.8, "RPBE": 3.6, "optB86b-vdW": 3.3}, "800 °C": {"r²SCAN": 5.6, "PBEsol": 6.5, "RPBE": 7.0, "optB86b-vdW": 6.8}}}, "the lowest form, in r²SCAN": {"form": "The guest lies off the sites, 1.04 Å from the nearest. Empty sites: Al (1.0 Å from the guest), Al (1.9 Å from the guest).", "guest's nearest atoms' distances, Å": {"V": [2.45, 2.45, 3.06, 3.06], "Al": [2.9, 2.91]}, "guest's moment, μB": 0.0, "relaxation volume, Å³": 11.2, "atoms around the guest (x y z from it, Å)": "V 0.42 0.72 2.30; V 0.42 0.72 -2.31; Al 0.45 -2.87 0.00; Al 0.46 2.88 0.00; V -1.00 -1.85 2.22; V -1.00 -1.85 -2.22; V -2.46 0.68 2.19; V -2.46 0.68 -2.19; Al -2.45 2.31 0.00; V 1.83 -1.84 2.19; V 1.83 -1.84 -2.19; Al -2.37 -2.55 0.00"}, "the highest saddle, in r²SCAN": {"on a hop in which": "an atom of Al moves 2.57 Å", "that atom's nearest atoms' distances, Å": {"V": [2.54, 2.54, 2.82, 2.83, 3.25, 3.26], "Al": [2.63, 2.66], "La": [2.99]}, "guest's nearest atoms' distances, Å": {"V": [2.63, 2.63, 2.84, 2.84, 2.98, 2.98], "Al": [2.96, 2.99, 3.01, 3.12, 3.14, 3.25]}, "guest's moment, μB": 0.0, "relaxation volume, Å³": 14.8, "atoms around the guest (x y z from it, Å)": "V 1.12 0.84 2.22; V 1.12 0.84 -2.22; V -0.35 -1.75 -2.21; V -0.35 -1.75 2.21; Al 1.12 -2.74 0.00; V -1.82 0.81 -2.21; V -1.82 0.81 2.21; Al 2.87 0.87 0.00; Al 1.09 2.80 0.00; Al -1.89 2.48 0.00; Al -1.76 -2.60 0.00; Al -3.25 -0.01 0.00"}, "path": {"about": "Energies here are r²SCAN's with the quicker settings, over form A, which is the lowest with the final ones. These hops can be repeated without end, and each round advances the guest by 2.5 Å along [1 2 0] on average.", "forms": {"A": {"energy, eV": 0.0, "form": "The guest lies off the sites, 1.04 Å from the nearest. Empty sites: Al (1.0 Å from the guest), Al (1.9 Å from the guest)."}, "B": {"energy, eV": 1.34, "form": "The guest is on a site of Al, 0.12 Å from its centre. Empty site: Al (4.9 Å from the guest)."}}, "hops": [{"from": "A", "to": "B", "in which": "an atom of Al moves 2.57 Å", "top, eV": 1.52}, {"from": "B", "to": "A", "in which": "an atom of Al moves 2.57 Å", "top, eV": 1.52}, {"from": "A", "to": "A", "in which": "an atom of Al moves 2.77 Å, an atom of Al moves 2.71 Å and the guest moves 1.87 Å", "top, eV": 1.39}]}, "notes_on_the_results": {"doubts": ["In r²SCAN the guest and a vacancy on the Al sites still attract by 0.23 eV when 5.0 Å apart. If that comes from the cell's size, that site's solution, binding and activation energies are off by up to as much."]}, "run_times": ["r²SCAN relaxation of the perfect supercell, in our DFT code (128 atoms): 65 s on 16 vCPUs (AMD EPYC).", "r²SCAN single points at the full cutoff, on the fine mesh with a search for lower electronic states, and on the coarse mesh, in our DFT code, 2 runs (127 to 128 atoms): 809 to 1,558 s each on 16 vCPUs (AMD EPYC).", "single points in PBEsol, RPBE, optB86b-vdW, in our DFT code, 2 runs (127 to 128 atoms): 161 to 207 s each on 8 vCPUs (AMD EPYC).", "relaxations of a reference crystal or molecule in each functional, in our DFT code, 10 runs (1 to 8 atoms): 4 to 51 s each on 8 vCPUs (AMD EPYC, Intel Xeon).", "a search for forms and paths with the learned potential PET-OMat-S 1.0, which only proposes structures (127 atoms): 244 s on 8 vCPUs (AMD EPYC).", "a stretch of the search for the lowest path, which is many r²SCAN relaxations and elastic bands, in our DFT code (127 atoms): 80 s on one H100.", "r²SCAN single points at the full cutoff, on the fine mesh with a search for lower electronic states, and on the coarse mesh, in our DFT code, 4 runs (127 to 128 atoms): 47 to 111 s each on one H100.", "single points in PBEsol, RPBE, optB86b-vdW, in our DFT code, 2 runs (127 to 128 atoms): 11 to 33 s each on one H100.", "a search for single sites' forms with the learned potential PET-OMat-S 1.0, which only proposes structures, 2 runs (127 to 128 atoms): 63 to 288 s each on 4 vCPUs (AMD EPYC, Intel Xeon).", "r²SCAN relaxations of one site, in our DFT code, 2 runs (127 to 128 atoms): 174 to 217 s each on 8 vCPUs (AMD EPYC, AMD EPYC 9755)."]}